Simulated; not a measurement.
{"formula": "TiNbB3", "space_group": "Cmcm", "property": "Bader charges", "method": {"name": "r²SCAN, with Bader's analysis of the density", "program": "our DFT code", "known_error": "In our tests on over 100 crystals, our DFT code's and VASP's mean charges of an element differed by 0.01 e in the median, and by about 0.3 e at most, in perchlorates, where our DFT code's match a calculation with all the electrons."}, "notes": ["Sites are numbered by element in the order of the structure's list, and are given only where an element's atoms differ by 0.05 e or more.", "A Bader charge is not an oxidation state: in a salt it's usually smaller, and in an alloy it also counts how the atoms share the space.", "Our own script averages the atoms' charges, and gives any maximum of the density on a bond between two like atoms of a non-metal or metalloid to those atoms.", "Electrons between the atoms, as in an electride, count as an atom's unless the density has a maximum there."], "structure": {"cell": {"a": 3.264, "b": 19.256, "c": 3.085}, "sites": [["Ti", "4c", 0, 0.0678, 0.25], ["Nb", "4c", 0, 0.7975, 0.25], ["B", "4c", 0, 0.387, 0.25], ["B", "4c", 0, 0.4774, 0.25], ["B", "4c", 0, 0.6616, 0.25]], "relaxed_in": "r²SCAN", "starting_structure": "a calculated one, made by putting other elements into a structure from the Materials Project or the Crystallography Open Database and relaxing it with the learned potential PET-OMat"}, "values": {"mean_charges_e": {"Ti": 1.54, "Nb": 1.05, "B": -0.86}, "charges_of_unlike_sites_e": {"B1": -0.8, "B2": -0.76, "B3": -1.03}, "mean_basin_volumes_Å3": {"Ti": 8.4, "Nb": 12.9, "B": 9.1}}, "ground_state": {"method": "r²SCAN", "program": "our DFT code", "energy_above_hull_meV_per_atom": 19, "magnetic_order": "none"}, "run_times": {"this_property": ["Our DFT code, r²SCAN single point with Bader charges (10 atoms, 900 k-points): 14 s on 4 vCPUs (AMD EPYC)."]}}